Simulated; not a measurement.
{"formula": "MnSn3Te4", "space_group": "Cmmm", "property": "band gap", "method": {"name": "HSE06, without phonons or spin–orbit coupling", "program": "dft", "known_error": "In our tests HSE06 left no gap in two magnets that are measured to have one of about 1 eV or more."}, "notes": ["The calculation keeps the crystal's symmetry, so it could miss a gap that needs orbitals or charges to order, or atoms to pair.", "The remaining notes are on the crystal's structure and ground state.", "r²SCAN+rVV10 can give a metal moments that are too large, or that the real one lacks, and can choose the wrong order."], "caution": "The crystal's structure or ground state is in some doubt; see the notes after the results.", "values": {"band_gap_eV": 0.0}, "structure": {"cell": {"a": 8.782, "b": 12.382, "c": 4.391}, "sites": [["Mn", "2a", 0, 0, 0], ["Sn", "2b", 0.5, 0, 0], ["Sn", "4f", 0.25, 0.25, 0.5], ["Te", "4h", 0.2315, 0, 0.5], ["Te", "4i", 0, 0.2392, 0]], "relaxed_in": "r²SCAN+rVV10", "starting_structure": "a calculated one from the Alexandria database"}, "ground_state": {"method": "r²SCAN+rVV10", "program": "dft", "energy_above_hull_meV_per_atom": 34, "band_gap_eV": 0.0, "band_gap_with_spin_orbit_eV": 0.0, "magnetic_order": "antiferromagnetic"}, "notes_on_the_results": {"notes": ["The valence and conduction bands overlap, by at least 0.03 eV.", "The remaining notes are on the crystal's structure and ground state.", "The ground state's bands, in r²SCAN+rVV10, touch or overlap only slightly, and that functional can close a real gap."]}, "run_times": {"this_property": ["HSE06 single point with band energies, 2 runs (16 atoms, 36 k-points, bands at 5 k-points, spin-polarised): 4.3 to 4.7 min each on 32 vCPUs (AMD EPYC).", "PBEsol+U single point, 2 runs (16 atoms, 6 k-points, spin-polarised): 7 to 8 s each on 4 vCPUs (AMD EPYC).", "PBEsol+U search for the lowest filling of the orbitals (16 atoms, 6 k-points, spin-polarised, light settings): 12 s on 4 vCPUs (AMD EPYC).", "Together these used 4.9 vCPU-hours."]}}